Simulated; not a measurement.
{"formula": "C13H8ClNO3", "space_group": "P-1", "property": "Bader charges", "method": {"name": "r²SCAN+rVV10, with Bader's analysis of the density", "program": "our DFT code", "known_error": "In our tests on over 100 crystals, our DFT code's and VASP's mean charges of an element differed by 0.01 e in the median, and by about 0.3 e at most, in perchlorates, where our DFT code's match a calculation with all the electrons."}, "notes": ["Sites are numbered by element in the order of the structure's list, and are given only where an element's atoms differ by 0.05 e or more.", "A Bader charge is not an oxidation state: in a salt it's usually smaller, and in an alloy it also counts how the atoms share the space.", "Our own script averages the atoms' charges, and gives any maximum of the density on a bond between two like atoms of a non-metal or metalloid to those atoms.", "The remaining notes are on the crystal's structure and ground state.", "In a crystal of molecules, the gap in r²SCAN+rVV10 was typically 35 to 45% narrower than by G₀W₀ in our tests."], "values": {"mean_charges_e": {"C": 0.11, "H": 0.07, "O": -0.7, "N": 0.36, "Cl": -0.22}, "charges_of_unlike_sites_e": {"C1": 0.03, "C2": -0.01, "C3": 0.07, "C4": -0.03, "C5": 0.02, "C6": 0.01, "C7": 0.07, "C8": 0.0, "C9": 0.55, "C10": 0.39, "C11": 0.32, "C12": -0.02, "C13": 0.03, "H1": 0.03, "H2": 0.09, "H3": 0.09, "H4": 0.03, "H5": 0.08, "H6": 0.13, "H7": 0.07, "H8": 0.05, "O1": -0.49, "O2": -1.14, "O3": -0.47}, "mean_basin_volumes_Å3": {"C": 9.6, "H": 6.9, "O": 15.8, "N": 7.1, "Cl": 30.2}}, "structure": {"cell": {"a": 7.062, "b": 8.644, "c": 10.053, "alpha": 78.62, "beta": 84.11, "gamma": 63.49}, "sites": [["C", "2i", 0.2168, 0.2757, 0.466], ["C", "2i", 0.2017, 0.9895, 0.7488], ["C", "2i", 0.2296, 0.3532, 0.3322], ["C", "2i", 0.2074, 0.8412, 0.8352], ["C", "2i", 0.2369, 0.1053, 0.4901], ["C", "2i", 0.2296, 0.9853, 0.6101], ["C", "2i", 0.2598, 0.266, 0.2245], ["C", "2i", 0.2394, 0.6889, 0.7871], ["C", "2i", 0.2731, 0.0134, 0.3815], ["C", "2i", 0.2628, 0.8323, 0.5644], ["C", "2i", 0.281, 0.095, 0.2488], ["C", "2i", 0.2454, 0.5325, 0.886], ["C", "2i", 0.2685, 0.6835, 0.6484], ["H", "2i", 0.1335, 0.5746, 0.9697], ["H", "2i", 0.1789, 0.1038, 0.7894], ["H", "2i", 0.1915, 0.3468, 0.5487], ["H", "2i", 0.2084, 0.4464, 0.8383], ["H", "2i", 0.1885, 0.8416, 0.9436], ["H", "2i", 0.2689, 0.3272, 0.1211], ["H", "2i", 0.2967, 0.5674, 0.6084], ["H", "2i", 0.4037, 0.4532, 0.9283], ["O", "2i", 0.2679, 0.1021, 0.0206], ["O", "2i", 0.2906, 0.8491, 0.425], ["O", "2i", 0.3605, 0.8515, 0.1553], ["N", "2i", 0.3056, 0.0101, 0.1335], ["Cl", "2i", 0.2077, 0.565, 0.2979]], "relaxed_in": "r²SCAN+rVV10", "starting_structure": "a measured one from the Crystallography Open Database"}, "ground_state": {"method": "r²SCAN+rVV10", "program": "our DFT code", "energy_above_hull_meV_per_atom": 390, "magnetic_order": "none"}, "notes_on_the_results": {"notes": ["The remaining notes are on the crystal's structure and ground state.", "Its volume ends 7% smaller than in the measured structure from which it began. The calculation leaves out thermal and zero-point expansion."]}, "run_times": {"this_property": ["Our DFT code, r²SCAN+rVV10 single point with Bader charges (52 atoms, 80 k-points): 35 s on 16 vCPUs (Intel Xeon)."]}}